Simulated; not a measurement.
{"formula": "VMnRuAl", "space_group": "P4mm", "property": "optical response and colour of a metal", "method": {"name": "r²SCAN", "program": "dft", "known_error": "In our tests on 21 metals, its reflectance near 633 nm missed the measured one by 4 percentage points in the median, but by 19 to 28 in copper, TiN and AuAl₂, and in an earlier test by 38 in VN."}, "notes": ["The spectrum is that of independent particles, without local fields or spin–orbit coupling. The free electrons' damping isn't calculated, but taken as 0.1 eV. The transitions between bands are smeared by 0.1 eV, and their lifetimes, which would smooth peaks and dips, are left out.", "A reflectance is a flat surface's at normal incidence, and the colour is that of its mirror reflection in daylight. They and ε are means over polarisations. The film is free-standing and has that mean ε, and the sunlight is AM1.5G. The sphere is far smaller than the wavelength, and a value for a range is a mean over photon energy. The dip is the lowest clear local minimum from 390 to 750 nm, and its place is only rough.", "These are the figures of the magnetic order that is given, and can change much with that order. The plasma energy and colour can be far off if the moments are false.", "The lowest plasmon is taken as the first energy at which ε₁ rises through zero with an ε₂ under 2, or under 5 if that zero is sharp. The strongest peak of energy loss can lie far higher. Over 8 eV ε₁ often grazes zero, so the plasmon can be many eV wide, and another zero could have counted. Its energy hasn't been tested against measurement.", "The remaining notes are on the crystal's structure and ground state.", "r²SCAN can give a metal moments that are too large, or that the real one lacks, and can choose the wrong order."], "structure": {"cell": {"a": 3.071, "c": 5.747}, "sites": [["V", "1a", 0, 0, 0], ["Mn", "1b", 0.5, 0.5, 0.2348], ["Ru", "1b", 0.5, 0.5, 0.7387], ["Al", "1a", 0, 0, 0.5006]], "relaxed_in": "r²SCAN", "starting_structure": "a calculated one from the Alexandria database"}, "values": {"unscreened_plasma_energy_of_free_electrons_eV": 3.33, "least_unscreened_plasma_energy_over_polarisations_eV": 1.58, "polarisation_of_plasmon_and_onset": "across c", "lowest_plasmon_eV": 19.32, "interband_onset_eV": null, "reflectance_percent": {"450 nm": 53, "550 nm": 55, "633 nm": 57, "650 nm": 56}, "permittivity_at_633_nm": {"ε1": 10, "ε2": 30}, "dip_in_reflectance": {"wavelength_nm": 480, "reflectance_percent": 51}, "interband_ε2": {"0.5 eV": 32, "0.75 eV": 24, "1 eV": 16, "1.25 eV": 18, "1.5 eV": 27, "2 eV": 30, "3 eV": 22, "5 eV": 10}, "colour_CIELAB": {"L*": 79, "a*": 1, "b*": 3, "C*": 3}, "sunlight_absorbed_by_an_opaque_piece_percent": 45, "daylight_through_a_10_nm_film_percent": 17, "width_of_hyperbolic_range_eV": 0.0, "absorption_of_a_small_sphere_in_water_um2_per_um3": {"400 to 700 nm": 9.5, "700 to 1350 nm": 3.5}, "mean_interband_ε2_from_800_to_2500_nm": 22}, "ground_state": {"method": "r²SCAN", "program": "dft", "energy_above_hull_meV_per_atom": 112, "magnetic_order": "ferrimagnetic"}, "notes_on_the_results": {"notes": ["The free electrons' plasma energy is 3.33 eV (3.9 across c and 1.6 along c). The plasmon is given for light polarised across c, where the crystal conducts best. That polarisation's ε₁ first rises through zero at 0.96 eV, but with an ε₂ of 21 that is too damped to count as a plasmon. The lowest zero that is sharp, or has little loss, is the plasmon at 19.32 eV.", "Up to 8 eV, the mean ε₂ of the transitions between bands has a local peak of 31 at 1.9 eV. For light polarised across c, the ε₂ of the transitions between bands is already over 1 at 0.3 eV, the lowest energy that is looked at, so no onset is given. A clear window, in which it stays under 1 just above the plasmon, is looked for only where the plasmon lies under 5 eV.", "The absorption of a small sphere of it in water has no strong, clear peak between 0.5 and 5 eV, but rises to 51 μm² per μm³ by 5 eV. The sphere's plasmon needs ε₁ near −3.5 and a small ε₂.", "From 0.3 eV, the lowest energy that is looked at, to 0.95 eV, ε₁ is negative for one polarisation and positive for another, and that is the widest of several such stretches. But to count as hyperbolic it has to be larger in size than ε₂ in both, and no such range is 0.05 eV wide. Within that stretch it comes nearest at 0.34 eV, where ε is −75 + 79i across c and 14 + 15i along c."]}, "run_times": {"this_property": ["r²SCAN single point with independent-particle optics (4 atoms, 3,600 k-points, 1,800-point k-mesh for the optics, 58 bands, k·p interpolation between the k-points, spin-polarised): 3.1 min on 4 vCPUs (Intel Xeon)."]}}